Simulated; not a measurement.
{"series": "K in the voids of amorphous equal alloys of Zr", "what_changes": "the other metal", "about": "These values are gathered from the members' own records, and the series may have further members that aren't given here. A pair of members is compared in the methods that have both. The methods disagree on it if two put it in opposite orders, each by more than any stated margin, and it's otherwise too close to tell if one is within that margin. Signs are counted likewise. A percentage is null where the mean size is within the margin. Agreement between methods doesn't show that they're right.", "quantities": [{"quantity": "the mean solution energy of an extra atom that was put into a void, against its element, in eV", "methods_and_checks": ["Plane-wave PAW DFT, on paths that a learned potential proposed, in cells of 100 to 120 atoms that learned potentials quenched. The other methods are single points on them, and PBEsol's and RPBE's are scaled to their own volumes. This missed its check. In 16 scored cases in glasses of metals alone, the main method's mean barrier was on average 48% from the measured activation energy of diffusion (Hahn et al., 1987; Dörner and Mehrer, 1991; Sharma et al., 1994; Faupel et al., 2003; Rigoni et al., 2024), and too low in all, where our mark was 20%. So these single hops' barriers and rates shouldn't be taken for those of long-range diffusion. Changes between guests in one glass were off by a mean of 0.18 eV, or 65% of their measured size, and 8 of the 8 over 0.3 eV had the right sign. Ag's mean barrier in CuZr was 32% over a doubtful measurement that we had set aside beforehand. No solution energy was checked. Sites differ, so in nitrides and carbides a case's mean solution energy has a standard error of about 0.24 eV (34% of its typical size), and its mean barrier one of 0.23 eV (18%). In other hosts those are 0.16 eV (26%) and 0.18 eV (16%)."], "members": [{"member": "amorphous Co₅₀Zr₅₀"}, {"member": "amorphous Cu₅₀Zr₅₀", "note": "In 3 of 6 places it took a host atom's site.", "r²SCAN": 3.72, "PBEsol": 3.68, "RPBE": 3.77}, {"member": "amorphous Ru₅₀Zr₅₀", "note": "In 3 of 6 places it took a host atom's site.", "r²SCAN": 3.86, "PBEsol": 3.74, "RPBE": 3.96}]}, {"quantity": "the mean barrier of the lowest single hop that was found from where it came to rest, in eV", "methods_and_checks": ["Plane-wave PAW DFT, on paths that a learned potential proposed, in cells of 100 to 120 atoms that learned potentials quenched. The other methods are single points on them, and PBEsol's and RPBE's are scaled to their own volumes. This missed its check. In 16 scored cases in glasses of metals alone, the main method's mean barrier was on average 48% from the measured activation energy of diffusion (Hahn et al., 1987; Dörner and Mehrer, 1991; Sharma et al., 1994; Faupel et al., 2003; Rigoni et al., 2024), and too low in all, where our mark was 20%. So these single hops' barriers and rates shouldn't be taken for those of long-range diffusion. Changes between guests in one glass were off by a mean of 0.18 eV, or 65% of their measured size, and 8 of the 8 over 0.3 eV had the right sign. Ag's mean barrier in CuZr was 32% over a doubtful measurement that we had set aside beforehand. No solution energy was checked. Sites differ, so in nitrides and carbides a case's mean solution energy has a standard error of about 0.24 eV (34% of its typical size), and its mean barrier one of 0.23 eV (18%). In other hosts those are 0.16 eV (26%) and 0.18 eV (16%)."], "members": [{"member": "amorphous Co₅₀Zr₅₀"}, {"member": "amorphous Cu₅₀Zr₅₀", "note": "In 3 of 6 places it took a host atom's site.", "r²SCAN": 0.94, "PBEsol": 0.89, "RPBE": 0.83}, {"member": "amorphous Ru₅₀Zr₅₀", "note": "In 3 of 6 places it took a host atom's site.", "r²SCAN": 1.11, "PBEsol": 1.17, "RPBE": 1.07}]}, {"quantity": "the mean energy at that hop's top, against the guest's element, in eV", "methods_and_checks": ["Plane-wave PAW DFT, on paths that a learned potential proposed, in cells of 100 to 120 atoms that learned potentials quenched. The other methods are single points on them, and PBEsol's and RPBE's are scaled to their own volumes. This missed its check. In 16 scored cases in glasses of metals alone, the main method's mean barrier was on average 48% from the measured activation energy of diffusion (Hahn et al., 1987; Dörner and Mehrer, 1991; Sharma et al., 1994; Faupel et al., 2003; Rigoni et al., 2024), and too low in all, where our mark was 20%. So these single hops' barriers and rates shouldn't be taken for those of long-range diffusion. Changes between guests in one glass were off by a mean of 0.18 eV, or 65% of their measured size, and 8 of the 8 over 0.3 eV had the right sign. Ag's mean barrier in CuZr was 32% over a doubtful measurement that we had set aside beforehand. No solution energy was checked. Sites differ, so in nitrides and carbides a case's mean solution energy has a standard error of about 0.24 eV (34% of its typical size), and its mean barrier one of 0.23 eV (18%). In other hosts those are 0.16 eV (26%) and 0.18 eV (16%)."], "members": [{"member": "amorphous Co₅₀Zr₅₀"}, {"member": "amorphous Cu₅₀Zr₅₀", "note": "In 3 of 6 places it took a host atom's site.", "r²SCAN": 4.66, "PBEsol": 4.57, "RPBE": 4.6}, {"member": "amorphous Ru₅₀Zr₅₀", "note": "In 3 of 6 places it took a host atom's site.", "r²SCAN": 4.97, "PBEsol": 4.9, "RPBE": 5.02}]}]}